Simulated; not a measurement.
{"formula": "KAuF4", "space_group": "I4/mcm", "property": "orbital make-up of the electronic states", "method": {"name": "r²SCAN, with Löwdin's projections of the states", "program": "our DFT code", "known_error": "In our tests on 61 crystals, our DFT code and VASP agreed within 0.05 eV on a centre and 1 point on a share nine times in ten, but another choice of orbitals often changes a share by 10 to 60% of itself, and typically moves a centre by 0.1 eV, or by 0.3 for an early metal's d and 0.7 for a metal's p."}, "notes": ["Our DFT code projects the states on free atoms' orbitals, made orthogonal by Löwdin's method, and our own script averages over energy, so counts and shares are approximate.", "A shell's centre is the mean energy of the middle 80% of its filled states, over all its element's atoms, and its marks are the means around their 10% and 90% points. Its count includes its share of the bonds, so a formally empty shell has one too.", "What a shell has below the lowest energy that is counted, as in the 2s bands of N, O and F, is left out, so its count can be short.", "Energies are from the valence-band top, and states are counted down to −12 eV, or −17 for K 3p. A shell may have gaps between its marks, so its centre is a mean and needn't be a level. Weight in a distant band can pull a mark far out, and the centre too.", "The shares of the highest filled and the lowest empty state are means over any states that are degenerate with them. Those within 0.3 eV can differ, since a flatter band nearby can outweigh that state.", "The rest of the states lies in shells that aren't named, such as most elements' outer s, or in no orbital, as between the atoms. Most metals' empty p shells aren't projected on, so their neighbours' counts and shares take in part of that weight.", "These states are calculated without spin–orbit coupling, which would split Au 5d.", "The remaining notes are on the crystal's structure and ground state.", "In our tests on compounds of Rh, Ir, Pd, Pt or Au with oxygen or a halogen, the gap in r²SCAN was typically 30 to 50% narrower than HSE06's, which may itself be too wide.", "With spin–orbit coupling a gap in r²SCAN is usually too narrow, so it needn't be nearer the real one than the gap without."], "structure": {"cell": {"a": 5.983, "c": 11.408}, "sites": [["K", "4a", 0, 0, 0.25], ["Au", "4d", 0, 0.5, 0], ["F", "16l", 0.1631, 0.6631, 0.1187]], "relaxed_in": "r²SCAN", "starting_structure": "a measured one from the Crystallography Open Database"}, "values": {"filled_shells": {"K 3p": {"electrons_per_atom": 6.0, "centre_eV": -9.91, "lower_mark_eV": -10.0, "upper_mark_eV": -9.9}, "Au 5d": {"electrons_per_atom": 8.6, "centre_eV": -2.65, "lower_mark_eV": -5.6, "upper_mark_eV": -0.3}, "F 2p": {"electrons_per_atom": 5.6, "centre_eV": -2.64, "lower_mark_eV": -5.2, "upper_mark_eV": -0.6}}, "shares_within_0.3_eV_of_the_valence_band_top_percent": {"F 2p": 54, "Au 5d": 44, "the rest": 2}, "shares_within_0.3_eV_of_the_conduction_band_bottom_percent": {"Au 5d": 50, "F 2p": 46, "the rest": 5}, "shares_of_the_highest_filled_state_percent": {"F 2p": 55, "Au 5d": 43, "the rest": 2}, "shares_of_the_lowest_empty_state_percent": {"Au 5d": 50, "F 2p": 44, "the rest": 6}}, "ground_state": {"method": "r²SCAN", "program": "our DFT code", "energy_above_hull_meV_per_atom": 0, "magnetic_order": "none"}, "notes_on_the_results": {"notes": ["The highest energy at which K 3p holds most of the states is −9.86 eV, and the next band begins 3.70 eV above that."]}, "run_times": {"this_property": ["Our DFT code, r²SCAN single point with density of states (12 atoms, 5×5×5 k-mesh, 11×11×11 k-mesh for the density of states): 11 s on 16 vCPUs (AMD EPYC)."]}}